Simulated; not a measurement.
{"material": "amorphous Al₅₈Sr₄₂ oxynitride with 42% N", "family": "amorphous high-κ oxides", "design": {"base": "Al", "second": "Sr", "second_percent": 42, "third": null, "third_percent": 0, "fourth": null, "fourth_percent": 0, "nitrogen": 42}, "nominal_atomic_percent": {"Al": 28.07, "N": 21.67, "O": 29.93, "Sr": 20.33}, "method": "One cell of this glass, which learned potentials quenched from the melt and DFT then relaxed. One cell's values scatter about the glass's. Springs kept the hot anions from pairing. So fast a quench leaves more disorder than a real glass has, and the composition may really crystallise or unmix. VASP then calculated the cells in r²SCAN+rVV10 at one k-point, without spin. A cell counts as relaxed if no force is over 0.15 eV/Å. A learned potential proposes how the ions follow a strain or a field, and directions in which it slides are pinned. That can leave one cell's modulus a fifth too high. The moduli are Voigt's averages, an upper bound. Neighbours are counted within 1.32 times the cation's usual distance to its three nearest anions, and their means are over the cations. The mean bond length averages each kind of bond's median. The formation energy is from the elements' crystals and molecules, whose runs had their own cutoff and k-meshes, with no correction. The electrons' responses are plain r²SCAN's. The spectrum is of independent electrons on a finer mesh, with the empty bands raised by HSE06's shift. Tauc's line is fitted where α is 30,000 to 200,000 per cm, and no gap is given where it ends well below the cells' lowest transitions. The index is at 633 nm, from ε∞ in a finite field, with that spectrum's dispersion.", "check_against_measurements": {"summary": "Against measurements on dense films and bulk glasses of oxides and oxynitrides, this method's mean error, and its root-mean-square error in a change, were: density 1% low and 5% (45 cases); Young's modulus 18% low and 21% (29 cases); index 1% high and 3% (34 cases); dielectric constant κ 3% low and 37% (76 cases); Tauc gap 13% low and 23% (31 cases, and 1 with no value). Over amorphous materials of all sorts, they were 1% high and 2% for 50 bond lengths, and 1% high and 13% for 53 coordination numbers. No formation energy or thermal conductivity was compared.", "properties": {"density": {"bar": "met", "least_change_taken_as_resolved": "12%"}, "Young's modulus": {"bar": "missed, with an error in a change of 21% (23% among films), against a bar of 11% and 64% for predicting no change", "least_change_taken_as_resolved": "26%"}, "refractive index": {"bar": "missed, with an error in a change of 4.1% among films, against a bar of 3.5% and 19% for predicting no change", "least_change_taken_as_resolved": "7%"}, "dielectric constant κ": {"bar": "missed, with an error in a change of 37% (45% among films), against a bar of 15% and 90% for predicting no change", "least_change_taken_as_resolved": "57%"}, "Tauc gap": {"bar": "missed, with an error in a change of 23%, against a bar of 9% and 39% for predicting no change", "least_change_taken_as_resolved": "26%"}, "mean bond length": {"bar": "missed, with an error in a change of 2.7% among films, against a bar of 2% and 22% for predicting no change", "least_change_taken_as_resolved": "4%"}, "mean coordination number": {"bar": "missed, with an error in a change of 13% (15% among films), against a bar of 10% and 69% for predicting no change", "least_change_taken_as_resolved": "17%"}}}, "atoms_in_the_cell": {"Al": 27, "N": 21, "O": 29, "Sr": 20}, "density_g_per_cm3": 3.819, "mean_coordination": 5.0, "mean_bond_length_angstrom": 2.265, "formation_energy_ev_per_atom": -2.318, "static_dielectric_constant": 14.082, "refractive_index": 1.946, "tauc_gap_ev": 2.918, "electronic_dielectric_constant": 3.618, "hse06_gap_between_levels_at_gamma_ev": 2.887, "failures": ["It gave no elastic constants. They came out unstable, which this method's noise can cause."], "structure_from_the_learned_potential": {"cubic_cell_side_angstrom": 11.244, "positions_angstrom": {"Al": [[7.607, 2.027, 7.915], [4.73, 7.94, 1.769], [8.548, 8.703, 9.254], [1.312, 2.478, 4.956], [6.161, 7.462, 10.125], [9.065, 1.744, 4.886], [6.038, 2.054, 10.674], [9.947, 2.791, 7.432], [0.74, 6.768, 1.086], [3.825, 3.482, 3.951], [6.575, 3.491, 5.322], [8.927, 2.114, 10.509], [5.328, 5.411, 3.74], [9.204, 6.989, 0.157], [3.142, 2.51, 9.983], [1.592, 4.851, 7.296], [9.831, 7.096, 3.206], [10.697, 4.294, 5.216], [0.511, 1.244, 0.241], [2.378, 10.727, 9.741], [1.907, 2.111, 7.749], [4.742, 10.69, 1.122], [3.249, 8.292, 10.463], [2.155, 8.215, 7.07], [10.057, 10.412, 10.343], [2.413, 1.537, 1.984], [7.02, 11.02, 10.281]], "N": [[6.836, 9.206, 9.762], [9.552, 8.665, 10.87], [0.604, 10.917, 10.417], [6.009, 0.549, 0.491], [8.737, 0.275, 10.931], [4.642, 7.328, 11.21], [2.349, 2.662, 3.397], [1.229, 4.22, 5.674], [10.637, 2.584, 4.463], [2.621, 9.048, 8.81], [5.616, 10.593, 5.757], [2.919, 1.014, 8.925], [1.378, 6.588, 7.543], [6.557, 1.129, 9.055], [2.082, 2.399, 0.291], [8.911, 1.436, 6.7], [2.525, 3.759, 8.476], [5.634, 9.473, 2.184], [10.375, 2.503, 0.303], [1.994, 1.248, 6.131], [0.953, 9.131, 5.888]], "O": [[6.669, 3.304, 7.083], [9.59, 10.02, 8.571], [8.972, 7.414, 8.138], [3.583, 0.236, 2.288], [0.065, 7.811, 2.404], [10.733, 6.079, 11.218], [9.766, 4.434, 6.743], [1.617, 5.504, 1.824], [3.804, 5.197, 4.561], [0.169, 2.291, 8.188], [0.797, 0.622, 1.966], [3.713, 7.959, 6.19], [1.757, 7.722, 0.023], [5.674, 6.657, 2.626], [8.76, 6.753, 1.864], [5.796, 6.808, 8.509], [8.871, 2.976, 8.908], [4.997, 2.676, 5.013], [9.216, 8.362, 4.26], [3.461, 10.037, 11.14], [10.408, 5.704, 4.141], [7.665, 2.665, 4.211], [5.068, 4.013, 2.654], [7.5, 2.948, 0.058], [6.461, 5.235, 5.057], [3.258, 8.136, 2.792], [4.708, 3.176, 10.499], [8.756, 0.178, 3.991], [7.634, 6.434, 10.659]], "Sr": [[7.798, 5.35, 8.277], [1.718, 9.651, 1.552], [7.946, 9.42, 1.585], [5.035, 9.266, 7.904], [0.187, 11.076, 7.469], [3.633, 4.835, 0.771], [10.385, 7.221, 6.274], [0.244, 3.658, 2.281], [1.927, 6.641, 4.184], [4.733, 1.426, 7.14], [8.615, 1.58, 1.925], [7.102, 4.998, 1.323], [0.33, 4.021, 10.078], [8.042, 10.354, 6.254], [5.488, 8.407, 4.514], [10.829, 10.114, 3.978], [4.403, 5.641, 7.044], [0.279, 7.891, 9.38], [5.883, 0.709, 3.649], [2.969, 10.532, 4.969]]}}, "structure_relaxed_by_dft": {"cubic_cell_side_angstrom": 11.21, "positions_angstrom": {"Al": [[7.567, 2.032, 7.891], [4.667, 7.946, 1.815], [8.551, 8.657, 9.249], [1.311, 2.439, 4.919], [6.146, 7.454, 10.091], [9.028, 1.733, 4.866], [6.0, 2.034, 10.652], [9.921, 2.75, 7.402], [0.717, 6.77, 1.112], [3.8, 3.472, 3.931], [6.562, 3.51, 5.309], [8.885, 2.116, 10.469], [5.285, 5.404, 3.728], [9.172, 6.971, 0.182], [3.108, 2.507, 9.931], [1.607, 4.812, 7.251], [9.739, 7.075, 3.222], [10.665, 4.264, 5.192], [0.487, 1.262, 0.225], [2.388, 10.686, 9.729], [1.908, 2.094, 7.692], [4.716, 10.661, 1.148], [3.243, 8.257, 10.439], [2.178, 8.177, 7.036], [10.045, 10.387, 10.308], [2.382, 1.548, 1.965], [7.011, 10.991, 10.238]], "N": [[6.842, 9.185, 9.739], [9.547, 8.649, 10.862], [0.62, 10.876, 10.406], [6.018, 0.518, 0.505], [8.725, 0.284, 10.893], [4.649, 7.313, 11.199], [2.323, 2.679, 3.36], [1.227, 4.184, 5.638], [10.599, 2.557, 4.437], [2.601, 9.015, 8.78], [5.666, 10.553, 5.766], [2.906, 0.995, 8.883], [1.424, 6.55, 7.503], [6.52, 1.126, 9.029], [2.046, 2.406, 0.276], [8.853, 1.429, 6.675], [2.514, 3.729, 8.446], [5.587, 9.468, 2.27], [10.328, 2.526, 0.287], [2.03, 1.205, 6.078], [0.952, 9.07, 5.863]], "O": [[6.644, 3.316, 7.065], [9.599, 9.965, 8.544], [9.014, 7.352, 8.17], [3.535, 0.243, 2.263], [11.198, 7.815, 2.406], [10.693, 6.058, 11.206], [9.763, 4.405, 6.736], [1.592, 5.513, 1.866], [3.775, 5.177, 4.558], [0.174, 2.235, 8.148], [0.754, 0.654, 1.957], [3.749, 7.974, 6.151], [1.749, 7.676, 0.019], [5.622, 6.673, 2.647], [8.678, 6.724, 1.872], [5.803, 6.82, 8.464], [8.845, 2.968, 8.874], [4.992, 2.69, 4.988], [9.098, 8.32, 4.302], [3.468, 9.994, 11.109], [10.363, 5.689, 4.138], [7.643, 2.672, 4.202], [5.029, 4.018, 2.625], [7.456, 2.945, 0.043], [6.429, 5.26, 5.046], [3.138, 8.14, 2.719], [4.668, 3.152, 10.496], [8.714, 0.172, 3.974], [7.621, 6.445, 10.609]], "Sr": [[7.789, 5.323, 8.275], [1.642, 9.651, 1.5], [7.896, 9.455, 1.536], [5.02, 9.29, 7.897], [0.328, 10.965, 7.462], [3.563, 4.844, 0.754], [10.369, 7.165, 6.268], [0.226, 3.663, 2.263], [1.909, 6.618, 4.163], [4.707, 1.415, 7.083], [8.589, 1.619, 1.924], [6.984, 5.01, 1.248], [0.28, 4.022, 10.008], [8.091, 10.316, 6.319], [5.816, 8.339, 4.558], [10.776, 10.073, 3.959], [4.397, 5.649, 7.015], [0.283, 7.842, 9.344], [5.904, 0.701, 3.667], [3.061, 10.332, 4.835]]}}, "run_times": ["melt and quench on the learned potential PET-MAD-S 1.6 (with VASP's single points, to correct its pressure), 6 runs (97 to 104 atoms): 5,522 to 8,898 s each on 4 vCPUs (AMD EPYC).", "r²SCAN+rVV10 relaxation in VASP, 6 runs (97 to 104 atoms): 301 to 898 s each on 16 vCPUs (AMD EPYC).", "r²SCAN response to a field in VASP, 4 runs (97 to 99 atoms): 796 to 1,578 s each on 16 vCPUs (AMD EPYC, Intel Xeon).", "r²SCAN+rVV10 force constants in VASP, 4 runs (97 to 99 atoms): 308 to 564 s each on 16 vCPUs (AMD EPYC, Intel Xeon).", "r²SCAN+rVV10 elastic constants in VASP, 5 runs (97 to 104 atoms): 423 to 1,099 s each on 16 vCPUs (AMD EPYC, Intel Xeon).", "HSE06 levels in VASP, 4 runs (97 to 99 atoms): 163 to 294 s each on 16 vCPUs (AMD EPYC, Intel Xeon).", "r²SCAN optical spectrum in VASP, 4 runs (97 to 99 atoms): 458 to 916 s each on 16 vCPUs (AMD EPYC, Intel Xeon).", "r²SCAN+rVV10 elastic constants in VASP, with no result: 748 s on 16 vCPUs (AMD EPYC)."]}